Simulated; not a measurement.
{"material": "amorphous SiO₂/largely crystalline HfO₂ with an oxide layer of 50% P and 50% Yb, at 3.6×10¹⁴ cations/cm²", "family": "thinner and thicker dipole layers between amorphous silica and largely crystalline hafnia", "design": {"dopant": "P", "codopant": "Yb", "share": 50, "cations": 4}, "added_cations_1e14_per_cm2": {"P": 1.81, "Yb": 1.81}, "method": "Learned potentials made this structure. NEP89 quenched the two films, and PET-MAD relaxed them, and then, with every mass set to 25 u, melted the middle of the stack at 5000 K, held it at 3200 K for 4.5 ps, cooled it to 1400 K in 9 ps and then to 100 K, and relaxed it. r²SCAN in VASP at 420 eV (PAW, Γ point, dipole correction) then relaxed it for up to 12 steps, towards 0.12 eV/Å. Atoms tagged 0 stayed where the potentials put them, and those tagged 2 moved as one body. A threshold shift is the vacuum step of a blank, which is the same stack with a layer of HfO₂, less this stack's. The learned potential is poor for open 4f shells, so it melted Lu in place of Yb, and only the DFT relaxation tells the two apart. There Yb is trivalent, with its 4f electrons held in the core, so their levels are left out of the gap. In trials with P alone, at eight cations a cell, no chain of bonds joined the silica to the hafnia in 3 of 16 cells. The shift of such a cell is that of two separate faces with the oxide between them, and not of a bonded gate stack. Our DFT code has no PAW file of Eu, Gd or Yb with 4f in the core, so VASP calculated these cells. The undoped ones are our DFT code's. The blank's layer has as many cations as this one. What HSE06 adds to the blank is taken from a blank with eight. No cell was tested for whether bonds still join the silica to the hafnia.", "check_against_measurements": "At this dose the method failed its check. With La, Al and Y, mean shifts from the blank were 0.165 V off, where predicting no shift gives 0.166, though the three came out in the measured order. From the stack with no layer, which wasn't the check's zero, they were 0.05 V off. The measured values were interpolated or scaled from other doses, and the other elements and quantities are unchecked at this one. No measured shift was compared for P. No measured shift was compared for Yb.", "limits": "There is no silicon channel, gate metal or fixed charge, and the layer was put at the interface by hand. The potentials have no explicit long-range electrostatics. PET-MAD's energies favour large dipoles more than r²SCAN's do, so it probably exaggerates differences between layers. The slab's free faces can set its gap. The melt's height is fixed by an assumed volume for each oxide, which the added thickness mostly repeats.", "note": "This is one small glass. Its step scatters from glass to glass by 0.6 to 1.2 V, depending on the layer, so only the mean of many is a prediction. A state's shares are of its weight inside VASP's PAW spheres, and another division would give other shares.", "zero_of_the_shifts": "The blank only adds HfO₂ to HfO₂, which should shift nothing, yet its vacuum step lies 0.21 ± 0.05 V from that of the stack with no layer, for an unknown cause. So the zero of these shifts is unsure by about that much, and those from the blank were mostly more negative than the measured ones. This layer's mean shift is negative from the blank and positive from the stack with no layer, so the calculation doesn't show which way it moves a threshold.", "threshold_shift_of_all_cells_V": {"mean": -0.205, "standard_error": 0.078, "cells": 126, "mean_from_the_stack_with_no_layer": 0.014}, "r2SCAN": {"vacuum_step_hafnia_less_silica_eV": -0.823, "slab_gap_eV": 3.647, "highest_filled_state_shares": {"O": 0.95, "Si": 0.0, "Hf": 0.05, "Yb": 0.0, "P": 0.0}, "lowest_empty_state_shares": {"O": 0.17, "Si": 0.0, "Hf": 0.82, "Yb": 0.02, "P": 0.0}, "threshold_shift_V": -0.849, "largest_force_left_eV_per_angstrom": 0.142, "dopants": {"P": {"effective_coordination_number": 3.91, "oxygen_bond_angstrom": 1.547, "share_of_its_oxygens_on_Si": 0.25, "share_of_its_oxygens_on_Hf": 0.5}, "Yb": {"effective_coordination_number": 5.25, "oxygen_bond_angstrom": 2.229, "share_of_its_oxygens_on_Si": 0.15, "share_of_its_oxygens_on_Hf": 0.77}}, "Si_O_Si_bridges": 43, "oxygens_on_one_Si": 10, "O_O_bonds": 0}, "structure_from_the_learned_potentials": {"cell_angstrom": [10.5, 10.5, 28.0], "elements": "O Si O O O O O O O O O O O Si Si Si O O Si Si O O O O Si Si O Si Si O Si O Si O O O O Si O Si Si O O O Si O O O O O Si O O O O O O O Si O Si O Si O O Si Si Si Si O O O Hf O O Hf Hf O O O O O O O O O O O O Hf O O O Hf O Hf O O O O O O Hf O Hf O O Hf Hf Hf O O Hf O O O Hf Hf O O O O Hf O Hf Hf O Hf O Hf O Hf O O Hf Hf O O O Hf O O O Hf O Yb P Yb O P O O O O O O", "tags": "011001110001000011001101111100011001001110000010100101100001111000110011111211222221112122211112112122211122112122221122112121221122211222111212111111111111", "positions_angstrom": [[9.02, 7.674, 6.018], [6.079, 10.03, 11.394], [0.953, 5.968, 10.603], [6.569, 7.898, 8.628], [5.704, 0.952, 7.67], [2.41, 9.162, 12.679], [6.874, 8.994, 12.362], [2.699, 1.935, 9.232], [7.184, 9.766, 6.08], [5.627, 4.313, 5.452], [6.888, 3.154, 7.336], [1.356, 3.345, 10.968], [9.786, 10.264, 5.978], [10.114, 6.482, 6.356], [3.222, 9.884, 6.298], [6.782, 3.162, 5.708], [0.964, 2.867, 14.427], [0.018, 0.038, 12.105], [4.653, 4.762, 6.718], [9.652, 3.538, 5.992], [2.998, 7.43, 10.605], [10.336, 4.57, 12.628], [3.261, 10.345, 7.85], [5.914, 2.618, 9.704], [8.07, 7.881, 12.163], [2.303, 6.268, 9.737], [1.95, 10.258, 10.377], [10.045, 3.48, 13.797], [9.175, 4.836, 8.614], [6.327, 1.685, 5.218], [5.993, 0.391, 6.146], [6.943, 10.068, 10.01], [1.625, 10.489, 11.95], [0.166, 2.249, 5.851], [3.303, 5.57, 6.293], [4.283, 7.084, 12.785], [5.41, 5.811, 7.683], [2.508, 6.942, 6.71], [8.34, 10.404, 13.986], [5.512, 2.567, 11.273], [7.723, 8.815, 9.321], [2.224, 7.022, 8.302], [3.272, 8.268, 6.218], [9.987, 6.098, 7.948], [8.67, 9.215, 6.508], [1.891, 0.118, 5.677], [8.419, 7.962, 10.554], [4.352, 3.371, 7.554], [6.156, 0.329, 16.844], [10.084, 5.055, 5.546], [0.534, 0.724, 6.38], [9.603, 4.291, 10.064], [1.067, 7.062, 5.998], [5.528, 8.294, 17.317], [5.68, 6.093, 10.357], [8.748, 9.251, 8.13], [8.274, 3.358, 5.136], [9.363, 3.619, 7.576], [5.638, 2.512, 8.143], [3.934, 2.987, 11.268], [9.701, 0.55, 13.462], [7.42, 6.437, 12.684], [0.303, 4.562, 11.085], [4.597, 10.316, 5.578], [0.81, 0.624, 8.01], [6.348, 6.304, 8.883], [2.765, 3.241, 10.181], [3.618, 8.211, 11.85], [2.168, 0.381, 8.9], [7.698, 5.417, 8.878], [4.596, 9.368, 11.276], [2.98, 4.772, 9.563], [0.36, 7.379, 17.664], [0.187, 10.363, 14.618], [8.333, 1.724, 17.13], [2.002, 0.798, 22.431], [2.068, 10.279, 18.766], [3.702, 3.675, 19.195], [3.751, 7.197, 22.862], [3.751, 10.004, 22.803], [7.25, 10.006, 22.811], [7.253, 1.947, 22.861], [3.752, 4.754, 22.808], [7.341, 3.796, 19.261], [0.118, 5.33, 17.437], [5.649, 5.118, 14.527], [8.992, 4.801, 20.855], [7.76, 7.362, 15.473], [9.001, 7.522, 21.047], [9.001, 0.8, 22.433], [5.5, 10.049, 20.85], [4.684, 5.576, 17.307], [9.416, 2.12, 13.213], [5.392, 10.025, 18.693], [0.372, 8.796, 19.137], [2.002, 6.049, 22.435], [6.878, 1.088, 18.98], [2.604, 0.966, 15.101], [8.991, 10.05, 20.849], [2.552, 4.037, 16.697], [7.25, 4.757, 22.816], [5.501, 4.801, 20.854], [5.503, 0.799, 22.435], [5.965, 2.799, 17.236], [3.705, 7.466, 17.488], [2.312, 8.997, 17.105], [3.752, 1.945, 22.861], [0.253, 3.385, 21.335], [9.044, 4.792, 18.692], [1.846, 4.478, 18.48], [1.999, 4.796, 20.853], [9.319, 8.031, 13.142], [3.754, 8.634, 21.332], [2.003, 2.27, 21.044], [5.502, 7.522, 21.05], [1.999, 10.045, 20.848], [5.689, 5.65, 12.272], [7.501, 5.418, 15.214], [0.25, 10.004, 22.801], [0.253, 7.197, 22.861], [0.156, 3.629, 19.239], [2.125, 6.497, 18.379], [0.252, 8.634, 21.331], [9.033, 4.234, 14.799], [7.252, 3.39, 21.338], [7.486, 7.706, 17.59], [7.253, 7.198, 22.864], [3.753, 3.386, 21.335], [7.198, 8.865, 19.207], [5.495, 4.226, 18.578], [0.254, 1.945, 22.86], [9.0, 6.051, 22.438], [5.504, 2.272, 21.049], [3.796, 8.657, 19.22], [9.136, 8.841, 14.983], [5.503, 6.05, 22.439], [9.002, 2.274, 21.047], [0.251, 4.755, 22.806], [3.144, 6.851, 15.572], [3.748, 4.962, 15.493], [3.803, 0.704, 18.633], [2.002, 7.519, 21.046], [9.037, 6.812, 18.586], [7.251, 8.639, 21.335], [0.561, 0.9, 18.424], [9.162, 0.118, 18.675], [2.33, 2.107, 14.154], [1.941, 9.248, 15.04], [3.344, 3.256, 14.137], [6.868, 1.54, 17.466], [7.399, 5.413, 17.21], [5.843, 1.075, 11.848], [2.194, 1.357, 12.718], [8.869, 9.087, 17.078], [0.34, 7.918, 15.693], [6.21, 3.732, 12.114]]}, "structure_after_r2SCAN": {"cell_angstrom": [10.5, 10.5, 28.0], "elements": "O Si O O O O O O O O O O O Si Si Si O O Si Si O O O O Si Si O Si Si O Si O Si O O O O Si O Si Si O O O Si O O O O O Si O O O O O O O Si O Si O Si O O Si Si Si Si O O O Hf O O Hf Hf O O O O O O O O O O O O Hf O O O Hf O Hf O O O O O O Hf O Hf O O Hf Hf Hf O O Hf O O O Hf Hf O O O O Hf O Hf Hf O Hf O Hf O Hf O O Hf Hf O O O Hf O O O Hf O Yb P Yb O P O O O O O O", "tags": "011001110001000011001101111100011001001110000010100101100001111000110011111211222221112122211112112122211122112122221122112121221122211222111212111111111111", "positions_angstrom": [[9.02, 7.674, 6.018], [6.154, 10.03, 11.413], [0.979, 5.994, 10.57], [6.569, 7.898, 8.628], [5.704, 0.952, 7.67], [2.487, 9.192, 12.638], [6.96, 8.979, 12.365], [2.68, 1.946, 9.212], [7.184, 9.766, 6.08], [5.627, 4.313, 5.452], [6.888, 3.154, 7.336], [1.382, 3.376, 10.963], [9.786, 10.264, 5.978], [10.114, 6.482, 6.356], [3.222, 9.884, 6.298], [6.782, 3.162, 5.708], [1.081, 2.933, 14.387], [0.097, 0.156, 11.979], [4.653, 4.762, 6.718], [9.652, 3.538, 5.992], [3.048, 7.434, 10.592], [10.428, 4.665, 12.628], [3.261, 10.345, 7.85], [5.946, 2.614, 9.695], [8.163, 7.877, 12.13], [2.339, 6.278, 9.733], [2.042, 10.241, 10.362], [10.163, 3.57, 13.796], [9.175, 4.836, 8.614], [6.327, 1.685, 5.218], [5.993, 0.391, 6.146], [6.995, 10.067, 10.019], [1.707, 10.538, 11.92], [0.166, 2.249, 5.851], [3.303, 5.57, 6.293], [4.331, 7.056, 12.763], [5.41, 5.811, 7.683], [2.508, 6.942, 6.71], [8.473, 10.469, 13.867], [5.538, 2.561, 11.262], [7.735, 8.804, 9.315], [2.224, 7.022, 8.302], [3.272, 8.268, 6.218], [9.987, 6.098, 7.948], [8.67, 9.215, 6.508], [1.891, 0.118, 5.677], [8.452, 7.932, 10.514], [4.352, 3.371, 7.554], [6.311, 0.525, 16.632], [10.084, 5.055, 5.546], [0.534, 0.724, 6.38], [9.618, 4.311, 10.069], [1.067, 7.062, 5.998], [5.746, 8.468, 17.158], [5.707, 6.112, 10.364], [8.748, 9.251, 8.13], [8.274, 3.358, 5.136], [9.363, 3.619, 7.576], [5.638, 2.512, 8.143], [3.958, 2.949, 11.228], [9.811, 0.66, 13.349], [7.534, 6.428, 12.682], [0.333, 4.598, 11.073], [4.597, 10.316, 5.578], [0.81, 0.624, 8.01], [6.348, 6.304, 8.883], [2.782, 3.247, 10.166], [3.677, 8.206, 11.833], [2.168, 0.381, 8.9], [7.698, 5.417, 8.878], [4.685, 9.343, 11.291], [3.017, 4.782, 9.563], [0.609, 7.561, 17.516], [0.351, 10.455, 14.448], [8.541, 1.841, 16.858], [2.248, 1.023, 22.223], [2.276, 10.47, 18.579], [3.965, 3.907, 19.001], [3.997, 7.421, 22.654], [3.997, 10.228, 22.595], [7.496, 10.23, 22.603], [7.499, 2.172, 22.653], [3.998, 4.979, 22.6], [7.599, 3.976, 19.067], [0.37, 5.538, 17.298], [5.784, 5.233, 14.449], [9.237, 5.026, 20.647], [7.952, 7.48, 15.342], [9.246, 7.747, 20.839], [9.246, 1.025, 22.225], [5.746, 10.274, 20.641], [4.85, 5.759, 17.121], [9.522, 2.233, 13.171], [5.612, 10.224, 18.49], [0.586, 8.992, 18.963], [2.248, 6.273, 22.227], [7.114, 1.264, 18.742], [2.756, 1.084, 15.049], [9.236, 10.274, 20.641], [2.722, 4.241, 16.535], [7.495, 4.981, 22.608], [5.746, 5.025, 20.646], [5.748, 1.024, 22.226], [6.228, 3.0, 17.025], [3.927, 7.643, 17.349], [2.471, 9.117, 16.993], [3.997, 2.169, 22.653], [0.498, 3.61, 21.127], [9.287, 4.991, 18.529], [2.09, 4.68, 18.341], [2.245, 5.021, 20.644], [9.457, 8.062, 13.037], [3.999, 8.859, 21.124], [2.248, 2.495, 20.835], [5.748, 7.746, 20.841], [2.245, 10.27, 20.64], [5.778, 5.67, 12.267], [7.635, 5.557, 15.097], [0.495, 10.229, 22.592], [0.498, 7.421, 22.653], [0.394, 3.832, 19.058], [2.362, 6.684, 18.242], [0.498, 8.858, 21.123], [9.159, 4.336, 14.804], [7.497, 3.615, 21.13], [7.693, 7.873, 17.435], [7.499, 7.423, 22.655], [3.998, 3.61, 21.127], [7.434, 9.059, 19.018], [5.767, 4.422, 18.36], [0.499, 2.17, 22.652], [9.246, 6.276, 22.23], [5.75, 2.497, 20.841], [4.035, 8.856, 19.038], [9.325, 8.939, 14.848], [5.748, 6.274, 22.231], [9.248, 2.498, 20.839], [0.496, 4.98, 22.598], [3.307, 7.08, 15.447], [3.874, 5.179, 15.342], [4.016, 0.868, 18.401], [2.247, 7.744, 20.837], [9.262, 6.995, 18.394], [7.497, 8.864, 21.127], [0.764, 1.065, 18.217], [9.362, 0.285, 18.468], [2.455, 2.208, 14.094], [2.129, 9.373, 14.946], [3.443, 3.366, 14.01], [7.085, 1.705, 17.228], [7.518, 5.624, 17.099], [5.883, 1.075, 11.844], [2.29, 1.397, 12.685], [9.043, 9.261, 16.887], [0.53, 8.051, 15.551], [6.213, 3.752, 12.089]]}, "run_times": ["melt and quench of 2 cells with the learned potential PET-MAD, 64 runs (156 atoms): 1,892 to 5,159 s each on 4 vCPUs (AMD EPYC, Intel Xeon).", "r²SCAN relaxation in VASP, 128 runs (156 atoms): 728 to 9,802 s each on 16 vCPUs (AMD EPYC, Intel Xeon).", "HSE06 single point in VASP, 4 runs (156 atoms): 1,035 to 1,265 s each on 16 vCPUs (AMD EPYC, Intel Xeon)."]}